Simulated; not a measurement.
{"formula": "YIn", "space_group": "Cmcm", "property": "magnetic moments under pressure", "method": {"name": "r²SCAN, from cells of slightly less and more volume with the shape and atoms relaxed, at 0 K", "program": "dft", "known_error": "In our tests of r²SCAN on three strongly magnetic metals, the net moment's fall with pressure was within 12% of the measured one in two of them, but three times too small in YFe₂, and in 29 crystals whose d ln m/d ln V was 1 or more, another meta-GGA found no magnetic order in half, and typically differed by a factor of two in the rest."}, "caution": "The crystal's structure or ground state is in some doubt; see the notes after the results.", "structure": {"cell": {"a": 4.546, "b": 11.43, "c": 4.36}, "sites": [["Y", "4c", 0, 0.137, 0.25], ["In", "4c", 0, 0.4163, 0.25]], "relaxed_in": "r²SCAN", "starting_structure": "a calculated one from the Alexandria database"}, "values": {"log_moment_slope_with_log_volume": -0.47, "hydrostatic_bulk_modulus_GPa": 61.0}, "ground_state": {"method": "r²SCAN", "program": "dft", "energy_above_hull_meV_per_atom": 0, "magnetic_order": "ferromagnetic", "kind_of_order_is_decided_in_this_method": false}, "notes_on_the_results": {"notes": ["With 2% less and more volume (steps of 0.02 in ln V), and the shape and atoms relaxed, in the same magnetic order, the pressure changes by +1.27 and −1.17 GPa, which is a bulk modulus of 61.0 GPa. Each 1% of volume changes a by 0.40%, b by 0.28% and c by 0.32%.", "The integral of the spin density's size, which is 0.13 μB per atom, changes by +0.92% when squeezed and by −0.94% when stretched, so d ln m/d ln V is −0.47. The net moment changes by +0.002 and −0.002 μB per formula unit.", "The remaining notes are on the crystal's structure and ground state.", "The magnetic order is undecided, since the lowest states are too close to rank with confidence. DFT often gives a metal weak moments that the real one lacks, so this one's may not be real."]}, "run_times": {"this_property": ["r²SCAN relaxation in a fixed cell, 8 runs (4 atoms, 1,944 k-points, spin-polarised): from 22 s (1 step) to 73 s (2 steps) on 16 vCPUs, summing to 5.3 min."]}}